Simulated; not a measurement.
{"formula": "Tl2PbNpI8", "space_group": "P2/m", "property": "relaxed structure and formation energy", "method": {"name": "r²SCAN+U (U = 1 eV on Np)", "program": "dft", "known_error": "On 18 oxides and halides of Np and Pu in our tests, each left out of the fit of its elements' energies, it missed measured formation enthalpies by 0.04 eV per atom on average, but, partly against estimated enthalpies, it put some halides 0.05 to 0.27 too low."}, "notes": ["A learned potential took the relaxation's first steps, and DFT finished it. No distortion of lower symmetry was looked for, except any that an order of spins or orbitals brings, so the crystal may be unstable against one.", "The values with spin–orbit coupling rest on a further run, with no atom moved and the spins started along c. All the others leave it out. Without spin–orbit coupling, the formation energy of a compound of Pb or Bi is probably too low.", "The hull is built from a list of measured and predicted phases of these elements, in the same method. Most of those were relaxed by a learned potential and then loosely by DFT, which in a few left the potential's cell as it was.", "The energies of the metals with a U, and of O₂, F₂ and Cl₂, each have a shift that is fitted to measured formation enthalpies.", "In our tests on halides, partly against estimated enthalpies, the method favoured trivalent Np too much, by up to 0.25 eV per atom, which bears on the energy above the hull.", "A label such as I1 counts that element's sites, in the structure's order.", "The formation energy is relative to hcp Tl, fcc Pb, Np's fitted energy and solid I₂.", "Our list of phases has no other structure of this formula, so none was compared.", "The moments on neptunium are the spins alone, without the orbital moment, which opposes the spin and is usually as large or larger. The real moments on neptunium, and their order, may be quite different, or they may vanish.", "Neptunium has no stable isotope, so this crystal is radioactive.", "Its gap is called direct or indirect in the zone of the magnetic cell, which is twice as large as the crystal's primitive cell and folds its bands.", "The formation energy isn't corrected for spin–orbit coupling.", "In our tests on NpO₂ and PuO₂, the gap in r²SCAN+U was 0.9 to 1.4 eV too narrow (against the measured gaps in McCleskey et al., J. Appl. Phys. 113, 013515, 2013).", "r²SCAN+U can choose the wrong magnetic order, or give one to a crystal that really has none."], "caution": "Some of these results are doubtful; see the notes after them.", "structure": {"cell": {"a": 7.466, "b": 9.377, "c": 8.174, "beta": 90.87}, "sites": [["Tl", "2i", 0, 0.2463, 0], ["Pb", "1g", 0.5, 0, 0.5], ["Np", "1h", 0.5, 0.5, 0.5], ["I", "2m", 0.2588, 0, 0.1735], ["I", "2n", 0.2935, 0.5, 0.1878], ["I", "4o", 0.2587, 0.2671, 0.6336]], "relaxed_in": "r²SCAN+U (U = 1 eV on Np)", "before_relaxation": {"source": "a calculated one from the Alexandria database", "space_group": "P2/m", "cell": {"a": 7.535, "b": 9.453, "c": 8.213, "beta": 91.33}, "sites": [["Tl", "2i", 0, 0.2456, 0], ["Pb", "1g", 0.5, 0, 0.5], ["Np", "1h", 0.5, 0.5, 0.5], ["I", "2m", 0.2593, 0, 0.172], ["I", "2n", 0.2946, 0.5, 0.1879], ["I", "4o", 0.2627, 0.2682, 0.6317]]}}, "values": {"formation_energy_eV_per_atom": -0.879, "energy_above_hull_meV_per_atom": 60, "band_gap_eV": 0.69, "gap_is_direct": true, "least_direct_gap_eV": 0.69, "density_g_per_cm3": 5.42, "volume_Å3_per_atom": 47.68, "magnetic_order": "antiferromagnetic", "kind_of_order_is_decided_in_this_method": false, "net_moment_μB_per_formula_unit": 0.0, "band_gap_with_spin_orbit_eV": 0.7, "dimensions_of_bonding": 3, "is_polar": false, "nearest_neighbours_Å": {"Np–I": 2.96, "Pb–I": 3.2, "Tl–I": 3.32}, "neighbours": {"Tl": "6 I (2 at 3.32, 2 at 3.57 and 2 at 3.59 Å) [TlI₆ octahedron, angles 86 to 96°]", "Pb": "6 I (2 at 3.20 and 4 at 3.28 Å) [PbI₆ octahedron, angles 81 to 99°]", "Np": "6 I (2 at 2.96 and 4 at 3.04 Å) [NpI₆ octahedron]", "I1": "1 Pb at 3.20 Å and 2 Tl at 3.32 Å", "I2": "1 Np at 2.96 Å and 2 Tl at 3.57 Å", "I3": "1 Np at 3.04 Å, 1 Pb at 3.28 Å and 1 Tl at 3.59 Å"}, "lowest_mixture_of_other_formulas": [{"formula": "Tl2NpI6", "space_group": "P2_1/c", "share_of_atoms": 0.75, "formation_energy_eV_per_atom": -0.995, "structure_is_from": "Alexandria"}, {"formula": "PbI2", "space_group": "P6_3mc", "share_of_atoms": 0.25, "formation_energy_eV_per_atom": -0.768, "structure_is_from": "the Materials Project"}], "energy_above_that_mixture_meV_per_atom": 60}, "notes_on_the_results": {"notes": ["Through its 6 I, Tl shares edges with 2 Tl, and corners with 4 Pb and 4 Np. Through its 6 I, Pb shares edges with 2 Np, and corners with 8 Tl. Through its 6 I, Np shares edges with 2 Pb, and corners with 8 Tl.", "The magnetic order is undecided, since the lowest states are too close to rank with confidence. The spins lie 7.5 Å or more apart and hardly couple, so they would be paramagnetic at all but the lowest temperatures.", "The gap depends on the order: in r²SCAN+U and on the same k-points, another state, with a net moment of 3.0 μB per formula unit, has a gap that is 0.10 eV narrower.", "Occupations of the f shells' natural orbitals, out of 1 for each spin, with U = 1 eV on Np: Np, majority 1.00 × 3, 0.26, 0.18, 0.17, 0.00 and minority 0.09, 0.08 × 2, 0.02 × 3, 0.00. These 5f orbitals are found without spin–orbit coupling, which would mix them, so the real states are combinations of them.", "The electrons with a U may settle in several states, and this is the lowest that a search found in this cell.", "Spin–orbit coupling changes the gap by at most a third, and on average narrows the direct gaps by under a third of the least one, so the bands are taken not to be inverted by it. Its band edges weren't searched for again with spin–orbit coupling, so its gap with that may be too wide."]}, "run_times": {"relaxation_and_ground_state": ["The learned potential PET-OMat, first guess at the structure, which DFT may not use (12 atoms): 12 s on 4 vCPUs (AMD EPYC).", "r²SCAN+U single point, 8 runs (spin-polarised): from 76 s (12 atoms, 24 k-points, light settings) to 3.0 min (12 atoms, 3×3×3 k-mesh) on 4 vCPUs (Intel Xeon), summing to 14 min.", "r²SCAN+U single point, 8 runs (spin-polarised): from 27 s (24 atoms, 12 k-points, light settings) to 3.0 min (12 atoms, 96 k-points) on 16 vCPUs, summing to 12 min.", "r²SCAN+U search for the lowest filling of the orbitals, 2 runs (4 k-points, spin-polarised, light settings): 68 s (24 atoms) and 7.0 min (12 atoms) on 4 vCPUs (Intel Xeon).", "r²SCAN+U relaxation, 3 runs (spin-polarised): from 2.8 min (12 atoms, 72 k-points, 2 steps) to 7.3 min (12 atoms, 36 k-points, 9 steps) on 16 vCPUs (Intel Xeon), summing to 16 min.", "r²SCAN+U single point with band energies, 3 runs (24 atoms, spin-polarised): from 1.7 min (12 k-points, bands at 10 k-points) to 9.8 min (36 k-points, bands at 54 k-points) on 16 vCPUs (Intel Xeon), summing to 21 min.", "r²SCAN+U+SOC single point with band energies (24 atoms, 12 k-points, bands at 10 k-points): 22 min on 32 vCPUs (Intel Xeon).", "Together these used 26 vCPU-hours."]}}